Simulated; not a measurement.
{"material": "amorphous Si₃N₄", "defect": "I in place of N", "method": "These results are calculated by density functional theory, in the hybrid HSE06 unless a key names another functional. The film is modelled by 6 periodic cells, with no surface, which were chosen from 32 for a low energy, a wide gap and few dangling bonds. First learned NEP potentials quenched them from the melt at about 20 K/ps and a chosen density, with springs against gas molecules, and the learned PET-MAD-S 1.6 annealed those. r²SCAN then aged each by keeping whichever of over 100 local disturbances lowered it, and r²SCAN+rVV10 relaxed it to zero stress. Plain r²SCAN then relaxed its atoms once more. Each site is a random N atom of a cell. The film only relaxes about the defect, and isn't melted or annealed with it, so an impurity that was there during growth may be bonded otherwise. Our plane-wave PAW DFT code relaxed each charge at fixed volume and spin, first in r²SCAN (500 eV) from distorted starts and from the neighbouring charges' structures, and then in HSE06 (450 eV) from the best of those, at Γ. Spin–orbit coupling and zero-point motion are left out. Charged cells have Kumagai and Oba's correction, and vertical levels that of Gake et al., both in our own code, with the film's dielectric constants from perturbation theory in r²SCAN, at Γ in one to three of its cells.", "known_error": "In our tests, mostly on vacancies, H and main-group guests in oxides and nitrides, a site's thermodynamic level in HSE06 moved by 0.05 eV in VASP at the same structures (root mean square), by 0.2 in a cell four times as large, and by 0.2 with 60% more starts, which moved a mean of six sites by 0.1. Most hardly moved, and a few by 1 eV or more. Those starts moved HSE06's vertical levels by 0.4 eV, and formation energies in both HSE06 and r²SCAN by 0.2, apart from two sites in Si₃N₄. Where we compared them, HSE06's gaps of such cells lay from about 1.5 eV under measured ones (SiO₂ and AlN) to about 1 over (Nb₂O₅), so whether a level near an edge is in a real film's gap isn't settled.", "check_against_measurements": "We found no measured level of an identified defect in an amorphous nitride. In HSE06, eleven vertical levels in amorphous oxides were 0.9 eV from measured absorption, photoemission and detrapping energies (root mean square), which misses our bar of 0.6, though an absorption also has the attraction that these leave out. The error in a change was 1.2 eV, against 2.1 for predicting none. HSE06's thermodynamic levels in two silicate glasses failed against redox potentials in melts: under 80% of pairs were in order, and changes were worse than predicting none. A melt compensates each charge and these cells don't, and the errors follow the defect's charge, by about 1 eV for each unit.", "warnings": ["Some of these results are doubtful; see the notes after them."], "definitions": "A level is the Fermi level at which two relaxed charges are equal in energy, whatever barrier lies between them. A vertical level keeps the atoms of its first charge, and has no attraction between electron and hole. Each method's edges are its own highest filled and lowest empty levels of the same cell with nothing added. They can be tail states, and they and the film's own traps can lie on the miscoordinated atoms that a fast quench leaves. U is the level at which a charge gains an electron less that at which it loses one. It is given only at sites where every carrier is on or beside the defect, so its mean needn't be the difference of the mean levels. A carrier counts as spread if under about half of it lies in a sphere of 15 atoms' volume. So small a cell can't hold a shallow, hydrogen-like state. A state with no unpaired electron is spin-restricted. Each method has its own state of each charge, which is the lowest that it found, except that one with a spread carrier has to be 0.7 eV lower to count, and one with a carrier trapped elsewhere 0.5 eV. Charges that weren't tried can be lower, as the film itself can trap further carriers. A bond is any contact within 0.45 Å of the covalent radii's sum that no third atom bridges at over 80°. Formation energies have the Fermi level at the method's own valence edge, and exchange atoms with solid I₂ and N₂ molecules. They leave out what the glass itself gained, where undoing the defect shows a gain. An atom's spin or share is that in its Voronoi cell.", "charges_tried": ["+2", "+1", "0", "−1"], "site": "1 of 6", "place_angstrom": [1.49, 5.61, 3.24], "bonds_of_the_N_that_was_there_in_r2scan": "Si at 1.74, Si at 1.77, Si at 1.78 Å", "the_host_cells_atoms_by_number_of_bonds_in_r2scan": {"N": {"2": 2, "3": 59, "4": 3}, "Si": {"4": 47, "5": 1}}, "structure_before_relaxing_made_from_the_r2scan_host": {"lattice_angstrom": [[10.575, -0.064, 0.261], [-0.064, 10.598, 0.263], [0.263, 0.264, 11.013]], "positions_angstrom": {"N1": [5.86, 10.84, 11.1], "N2": [1.04, 10.21, 10.11], "N3": [1.37, 6.85, 0.72], "N4": [6.43, 2.37, 1.78], "N5": [6.8, 9.66, 8.43], "N6": [8.39, 6.2, 10.45], "N7": [9.11, 1.7, 3.11], "N8": [3.41, 5.21, 10.64], "N9": [2.42, 2.71, 6.55], "N10": [6.67, 8.37, 11.04], "N11": [2.14, 8.82, 8.37], "N12": [4.31, 4.57, 7.54], "N13": [10.57, 7.93, 3.21], "N14": [2.46, 6.14, 8.75], "N15": [5.8, 4.85, 0.33], "N16": [7.61, 4.13, 3.67], "N17": [10.26, 10.36, 1.89], "N18": [6.0, 1.8, 7.98], "N19": [4.03, 0.7, 6.29], "N20": [7.78, 2.88, 6.27], "N21": [1.61, 2.52, 3.01], "N22": [7.38, 2.46, 10.07], "N23": [0.66, 5.0, 5.82], "N24": [8.38, 9.47, 3.97], "N25": [6.26, 0.21, 5.34], "N26": [8.85, 6.24, 7.53], "N27": [10.48, 2.3, 5.57], "N28": [8.78, 1.52, 8.12], "N29": [8.35, 6.68, 4.36], "N30": [3.2, 0.76, 8.81], "N31": [2.04, 1.33, 0.42], "N32": [7.31, 10.53, 1.84], "N33": [10.16, 8.44, 5.83], "N34": [1.06, 0.19, 6.83], "N35": [4.04, 6.52, 1.69], "N36": [0.43, 5.0, 10.42], "N37": [5.37, 7.15, 4.33], "N38": [10.44, 2.09, 10.45], "N39": [3.53, 3.65, 1.97], "N40": [6.86, 6.54, 2.11], "N41": [10.54, 3.8, 8.13], "N42": [7.3, 8.27, 6.18], "N43": [0.49, 6.99, 7.58], "N44": [6.46, 5.39, 5.93], "N45": [9.54, 5.72, 2.01], "N46": [3.12, 4.54, 4.73], "N47": [3.68, 8.89, 10.78], "N48": [2.29, 3.32, 9.22], "N49": [8.63, 10.54, 10.34], "N50": [7.07, 4.43, 8.45], "N51": [9.64, 9.11, 8.41], "N52": [4.94, 8.86, 2.1], "N53": [4.69, 2.59, 10.42], "N54": [8.99, 0.14, 5.95], "N55": [4.15, 0.78, 2.23], "N56": [5.3, 2.98, 5.49], "N57": [2.66, 7.0, 5.89], "N58": [3.76, 9.32, 4.57], "N59": [6.28, 6.78, 8.38], "N60": [2.3, 9.06, 2.24], "N61": [4.75, 8.52, 6.75], "N62": [8.3, 3.71, 0.99], "N63": [0.56, 10.64, 4.13], "Si64": [5.8, 1.62, 9.67], "Si65": [0.72, 9.53, 2.73], "Si66": [7.63, 9.87, 5.49], "Si67": [2.42, 4.09, 3.21], "Si68": [3.72, 9.75, 2.94], "Si69": [4.95, 8.96, 0.35], "Si70": [2.12, 7.3, 7.59], "Si71": [2.7, 9.78, 9.67], "Si72": [0.77, 0.85, 11.01], "Si73": [4.17, 4.9, 0.93], "Si74": [7.39, 2.81, 8.03], "Si75": [10.58, 10.13, 5.98], "Si76": [6.89, 6.89, 5.23], "Si77": [8.92, 1.62, 9.87], "Si78": [9.34, 8.07, 4.35], "Si79": [0.84, 3.38, 6.35], "Si80": [9.26, 5.02, 0.46], "Si81": [5.87, 5.29, 7.54], "Si82": [10.4, 5.42, 7.49], "Si83": [5.35, 7.23, 2.63], "Si84": [7.79, 5.95, 8.82], "Si85": [7.97, 2.89, 2.5], "Si86": [0.63, 3.56, 9.45], "Si87": [6.81, 3.87, 5.22], "Si88": [6.26, 8.34, 7.6], "Si89": [1.91, 5.74, 4.95], "Si90": [9.7, 7.76, 7.34], "Si91": [5.56, 1.5, 6.33], "Si92": [8.32, 10.19, 8.65], "Si93": [6.71, 3.36, 0.37], "Si94": [8.81, 0.06, 2.5], "Si95": [3.34, 4.7, 8.97], "Si96": [7.46, 9.94, 11.36], "Si97": [8.1, 5.7, 3.0], "Si98": [3.16, 2.06, 9.98], "Si99": [0.45, 6.52, 2.19], "Si100": [6.74, 6.39, 0.4], "Si101": [1.89, 6.0, 10.43], "Si102": [9.05, 1.78, 6.37], "Si103": [2.88, 2.01, 1.82], "Si104": [3.81, 3.69, 6.05], "Si105": [0.2, 1.76, 3.68], "Si106": [4.66, 10.0, 5.84], "Si107": [2.61, 1.06, 7.12], "Si108": [0.65, 9.73, 8.48], "Si109": [2.79, 7.73, 1.17], "Si110": [4.08, 7.78, 5.33], "Si111": [5.81, 0.81, 1.54], "I112": [1.49, 5.61, 3.24]}}, "gap_in_hse06_ev": 4.44, "gap_in_r2scan_ev": 3.48, "levels": [{"charges": "+2/+1", "above_valence_edge_in_hse06_ev": 1.27, "below_conduction_edge_in_hse06_ev": 3.17, "above_valence_edge_in_r2scan_ev": 0.54, "notes_on_hse06": ["Here a carrier lies mainly on the film's atoms beyond the defect's first neighbours at charge +1, in a trap that the film has anyway or that the defect made."]}, {"charges": "+1/0", "above_valence_edge_in_hse06_ev": 1.18, "below_conduction_edge_in_hse06_ev": 3.25, "above_valence_edge_in_r2scan_ev": 0.42, "notes_on_hse06": ["Here a carrier lies mainly on the film's atoms beyond the defect's first neighbours at charge +1, in a trap that the film has anyway or that the defect made."]}, {"charges": "0/−1", "above_valence_edge_in_hse06_ev": 2.74, "below_conduction_edge_in_hse06_ev": 1.69, "above_valence_edge_in_r2scan_ev": 1.97, "notes_on_hse06": ["Here the spin changes on the atoms beside the I, and hardly on the I itself."]}, {"charges": "+2/0", "above_valence_edge_in_hse06_ev": 1.23, "below_conduction_edge_in_hse06_ev": 3.21, "above_valence_edge_in_r2scan_ev": 0.48}], "vertical_levels": [{"from_charge": "+2", "to_charge": "+1", "above_valence_edge_in_hse06_ev": 2.73, "below_conduction_edge_in_hse06_ev": 1.7}, {"from_charge": "−1", "to_charge": "0", "above_valence_edge_in_hse06_ev": 1.2, "below_conduction_edge_in_hse06_ev": 3.24}], "states_in_hse06": [{"charge": "+2", "unpaired_electrons": 0, "lowest_of_the_charges_tried_at_fermi_levels": "below 1.23 eV", "formation_energy_in_r2scan_ev": 4.69, "correction_included_in_hse06_ev": 1.44, "bonds_of_the_added_I": "Si at 2.50, Si at 2.55, Si at 2.57 Å", "unpaired_electrons_tried_in_either_method": [0], "starts": {"HSE06": 1, "r²SCAN": 8}, "largest_force_ev_per_angstrom": 0.02, "relaxed_positions_of_atoms_that_moved_over_0.15_angstrom": {"N3": [1.27, 7.06, 0.53], "N6": [8.27, 6.2, 10.35], "N8": [3.26, 5.16, 10.75], "N13": [10.45, 8.07, 3.12], "N21": [1.82, 2.24, 3.13], "N23": [0.82, 4.94, 6.02], "N35": [3.84, 6.46, 1.78], "N39": [3.65, 3.52, 2.01], "N40": [6.67, 6.5, 2.06], "N45": [9.23, 6.05, 1.71], "Si67": [2.74, 3.67, 3.4], "Si80": [9.13, 5.06, 0.32], "Si89": [2.09, 5.66, 5.28], "Si97": [7.94, 5.76, 2.9], "Si99": [0.0, 7.06, 1.63], "Si103": [2.97, 1.87, 1.76], "Si104": [3.87, 3.62, 6.18], "I112": [0.74, 5.15, 3.15]}}, {"charge": "+1", "unpaired_electrons": 1, "carriers": "some trapped elsewhere in the film", "formation_energy_in_r2scan_ev": 5.23, "correction_included_in_hse06_ev": 0.56, "bonds_of_the_added_I": "Si at 2.47, Si at 2.49 Å", "atoms_with_most_spin": [{"atom": "Si89", "spin": 0.61, "from_the_added_atom_angstrom": 3.0, "bonds": "N at 1.70, N at 1.71, N at 1.76 Å"}], "other_minima": [{"uncorrected_energy_over_this_in_hse06_ev": 0.15, "unpaired_electrons": 1}], "unpaired_electrons_tried_in_either_method": [1], "starts": {"HSE06": 3, "r²SCAN": 17}, "largest_force_ev_per_angstrom": 0.03, "relaxed_positions_of_atoms_that_moved_over_0.15_angstrom": {"N3": [1.28, 7.0, 0.61], "N6": [8.25, 6.19, 10.35], "N8": [3.25, 5.09, 10.79], "N21": [1.89, 2.14, 3.18], "N35": [3.84, 6.44, 1.78], "N39": [3.67, 3.48, 2.04], "N40": [6.64, 6.48, 2.07], "N45": [9.19, 6.1, 1.7], "N57": [2.81, 6.96, 6.11], "Si67": [2.72, 3.66, 3.41], "Si80": [9.12, 5.07, 0.32], "Si83": [5.2, 7.16, 2.66], "Si89": [2.02, 5.84, 5.09], "Si97": [7.94, 5.76, 2.91], "Si99": [0.07, 6.88, 1.79], "Si103": [3.0, 1.84, 1.79], "I112": [0.54, 4.66, 2.79]}}, {"charge": "0", "unpaired_electrons": 0, "carriers": "on or beside the defect", "lowest_of_the_charges_tried_at_fermi_levels": "above 1.23 eV and below 2.74 eV", "formation_energy_in_r2scan_ev": 5.65, "bonds_of_the_added_I": "Si at 2.46, Si at 2.47 Å", "unpaired_electrons_tried_in_either_method": [0, 2], "starts": {"HSE06": 1, "r²SCAN": 25}, "largest_force_ev_per_angstrom": 0.024, "relaxed_positions_of_atoms_that_moved_over_0.15_angstrom": {"N1": [5.64, 11.03, 11.08], "N3": [1.1, 7.21, 0.41], "N6": [8.25, 6.16, 10.36], "N8": [3.17, 5.22, 10.81], "N13": [10.39, 8.1, 3.01], "N21": [1.75, 2.33, 3.1], "N23": [0.77, 4.95, 5.96], "N32": [7.4, 10.43, 1.75], "N35": [3.86, 6.55, 1.71], "N39": [3.64, 3.55, 2.03], "N40": [6.67, 6.5, 2.07], "N45": [9.28, 6.03, 1.74], "N53": [4.59, 2.85, 10.16], "Si67": [2.64, 3.78, 3.36], "Si69": [5.07, 9.09, 0.3], "Si80": [9.13, 5.06, 0.36], "Si89": [2.06, 5.68, 5.22], "Si95": [3.35, 4.62, 9.14], "Si96": [8.14, 9.4, 11.58], "Si97": [7.98, 5.75, 2.9], "Si99": [-0.6, 7.65, 1.15], "Si101": [1.75, 6.1, 10.38], "Si109": [2.64, 7.81, 1.08], "Si111": [5.9, 0.7, 1.44], "I112": [0.99, 5.57, 3.0]}}, {"charge": "−1", "unpaired_electrons": 1, "carriers": "on or beside the defect", "lowest_of_the_charges_tried_at_fermi_levels": "above 2.74 eV", "formation_energy_in_r2scan_ev": 7.62, "correction_included_in_hse06_ev": -0.21, "bonds_of_the_added_I": "Si at 2.40, Si at 2.86 Å", "atoms_with_most_spin": [{"atom": "Si89", "spin": 0.57, "from_the_added_atom_angstrom": 2.9, "bonds": "N at 1.71, N at 1.73, N at 1.76, I at 2.86 Å"}, {"atom": "I112", "spin": 0.11}], "unpaired_electrons_tried_in_either_method": [1], "starts": {"HSE06": 1, "r²SCAN": 28}, "largest_force_ev_per_angstrom": 0.057, "relaxed_positions_of_atoms_that_moved_over_0.15_angstrom": {"N1": [5.66, 10.99, 11.08], "N3": [1.1, 7.18, 0.46], "N6": [8.22, 6.14, 10.35], "N8": [3.17, 5.18, 10.83], "N13": [10.41, 8.07, 3.04], "N21": [1.87, 2.16, 3.17], "N32": [7.42, 10.41, 1.75], "N35": [3.81, 6.51, 1.76], "N36": [0.29, 5.06, 10.33], "N39": [3.66, 3.5, 2.05], "N40": [6.62, 6.46, 2.09], "N45": [9.2, 6.07, 1.71], "N53": [4.61, 2.82, 10.19], "N57": [2.81, 6.96, 6.11], "Si67": [2.62, 3.72, 3.37], "Si69": [5.08, 9.06, 0.32], "Si73": [4.04, 4.87, 1.02], "Si80": [9.11, 5.05, 0.34], "Si83": [5.18, 7.21, 2.63], "Si89": [2.01, 5.85, 5.06], "Si95": [3.34, 4.63, 9.13], "Si96": [8.16, 9.39, 11.58], "Si97": [7.95, 5.75, 2.9], "Si99": [-0.57, 7.63, 1.18], "Si101": [1.74, 6.07, 10.43], "Si103": [3.02, 1.85, 1.83], "Si109": [2.64, 7.78, 1.12], "Si111": [5.92, 0.68, 1.43], "I112": [0.64, 4.92, 2.73]}}], "notes_on_the_results": {"warnings": ["In Si₃N₄, in both HSE06 and r²SCAN, a longer search lowered a few sites of defects in place of N by 2 eV or more, as the network rebonded about them, so these formation energies are the least settled."]}}